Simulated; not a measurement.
{"formula": "C2H12N6O8S2Zn", "space_group": "I-42d", "property": "electronic permittivity and Born charges", "method": {"name": "HSE06 perturbation theory, with the ions held, on the structure from r²SCAN+rVV10", "program": "dft", "known_error": "In our tests of HSE06 on 19 crystals without moments, the electronic permittivity was typically 2% from the measured one, and at worst 35% too low, but no tested crystal was molecular or hydrogen-bonded."}, "notes": ["The indices and the reflectance, at normal incidence, hold well below the gap and above the vibrations, and the polarisability is by Clausius and Mossotti's relation. A single permittivity is a mean over directions, and the single index and the reflectance follow from the mean electronic permittivity. The principal indices are listed lowest first, and the birefringence is their spread.", "Tensors have x along a and y in the plane of a and b, and a Born tensor is that of the atom at its site's listed position, with a row for each direction of the field. An element's sites are numbered in the structure's order.", "The remaining notes are on the crystal's structure and ground state.", "The gap in r²SCAN+rVV10 is typically 20 to 30% too narrow, by our tests."], "caution": "Some of these results are doubtful; see the notes after them.", "structure": {"cell": {"a": 9.433, "c": 14.039}, "sites": [["Zn", "4a", 0, 0, 0], ["C", "8d", 0.4871, 0.25, 0.125], ["O", "16e", 0.076, 0.6671, 0.1883], ["O", "16e", 0.1101, 0.1525, 0.1808], ["N", "8d", 0.628, 0.25, 0.125], ["N", "16e", 0.0829, 0.1781, 0.6916], ["H", "16e", 0.0285, 0.1356, 0.7467], ["H", "16e", 0.1897, 0.1802, 0.6937], ["H", "16e", 0.1821, 0.696, 0.5748], ["S", "8d", 0.0226, 0.25, 0.125]], "relaxed_in": "r²SCAN+rVV10", "starting_structure": "a calculated one from the Materials Project"}, "values": {"electronic_permittivity": 2.3, "refractive_index": 1.52, "principal_refractive_indices": [1.517, 1.517, 1.52], "birefringence": 0.003, "reflectance_below_the_gap": 0.042, "electronic_polarisability_Å3_per_formula_unit": 22.6, "electronic_permittivity_tensor": [[2.3, 0, 0], [0, 2.3, 0], [0, 0, 2.31]], "born_charges_e": [{"site": "Zn", "mean": 2.14, "tensor": [[2.16, 0.29, 0], [-0.29, 2.16, 0], [0, 0, 2.09]]}, {"site": "C", "mean": 1.78, "tensor": [[2.46, 0, 0], [0, 1.12, 1.01], [0, 1.0, 1.76]]}, {"site": "O1", "mean": -1.58, "tensor": [[-1.41, 0.29, -0.42], [0.3, -1.71, 0.67], [-0.45, 0.69, -1.61]]}, {"site": "O2", "mean": -1.44, "tensor": [[-1.37, 0.35, -0.42], [0.35, -1.48, 0.43], [-0.38, 0.47, -1.46]]}, {"site": "N1", "mean": -1.04, "tensor": [[-1.78, 0, 0], [0, -0.62, -0.05], [0, -0.03, -0.73]]}, {"site": "N2", "mean": -1.02, "tensor": [[-0.97, 0.28, -0.33], [0.25, -0.95, 0.43], [-0.36, 0.49, -1.15]]}, {"site": "H1", "mean": 0.47, "tensor": [[0.43, 0.05, -0.17], [0.14, 0.45, -0.09], [-0.25, -0.12, 0.52]]}, {"site": "H2", "mean": 0.42, "tensor": [[0.56, -0.01, 0.02], [-0.07, 0.37, 0.02], [0.1, 0.01, 0.32]]}, {"site": "H3", "mean": 0.46, "tensor": [[0.46, -0.13, -0.2], [-0.05, 0.39, 0.06], [-0.09, 0.03, 0.52]]}, {"site": "S", "mean": 3.58, "tensor": [[3.44, 0, 0], [0, 3.65, 0.34], [0, 0.13, 3.65]]}]}, "ground_state": {"method": "r²SCAN+rVV10", "program": "dft", "energy_above_hull_meV_per_atom": 42, "magnetic_order": "none"}, "notes_on_the_results": {"notes": ["The structure's stability wasn't tested in HSE06. In r²SCAN+rVV10 a vibration at Γ is imaginary, at 69i cm⁻¹."]}, "run_times": {"this_property": ["HSE06 single point (62 atoms, 9 k-points): 41 s on 16 vCPUs (Intel Xeon).", "HSE06 DFPT permittivity and Born charges with their ground state (62 atoms, 9 k-points, further k-points of its own for the field's response): 95 s on 32 vCPUs (Intel Xeon).", "Together these used 62 vCPU-minutes."]}}